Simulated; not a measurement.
{"formula": "Ca2TiSnSi2O10", "space_group": "P-1", "property": "orbital make-up of the electronic states", "method": {"name": "r²SCAN, with Löwdin's projections of the states", "program": "our DFT code", "known_error": "In our tests on 61 crystals, our DFT code and VASP agreed within 0.05 eV on a centre and 1 point on a share nine times in ten, but another choice of orbitals often changes a share by 10 to 60% of itself, and typically moves a centre by 0.1 eV, or by 0.3 for an early metal's d and 0.7 for a metal's p."}, "notes": ["Our DFT code projects the states on free atoms' orbitals, made orthogonal by Löwdin's method, and our own script averages over energy, so counts and shares are approximate.", "A shell's centre is the mean energy of the middle 80% of its filled states, over all its element's atoms, and its marks are the means around their 10% and 90% points. Its count includes its share of the bonds, so a formally empty shell has one too.", "What a shell has below the lowest energy that is counted, as in the 2s bands of N, O and F, is left out, so its count can be short.", "Energies are from the valence-band top, and states are counted down to −12 eV, or −17 for Sn 5s. A shell may have gaps between its marks, so its centre is a mean and needn't be a level. Weight in a distant band can pull a mark far out, and the centre too.", "The shares of the highest filled and the lowest empty state are means over any states that are degenerate with them. Those within 0.3 eV can differ, since a flatter band nearby can outweigh that state.", "The rest of the states lies in shells that aren't named, such as most elements' outer s, or in no orbital, as between the atoms. Most metals' empty p shells aren't projected on, so their neighbours' counts and shares take in part of that weight.", "The empty d shell of Ca is projected on for the shares, and not for the counts.", "The d shell of Ca is wide enough to take in part of the neighbours' states, so its weight in the filled states can be too high.", "These states are calculated without spin–orbit coupling, which would split Sn 5p.", "The remaining notes are on the crystal's structure and ground state.", "In a wide-gap oxide of Ti, V, Nb, Ta, Mo or W, the gap in r²SCAN is typically 0 to 15% below the measured edge of absorption, by our tests."], "structure": {"cell": {"a": 5.462, "b": 5.534, "c": 7.132, "alpha": 104.47, "beta": 103.35, "gamma": 106.02}, "sites": [["Ca", "2i", 0.3334, 0.6666, 0.2245], ["Ti", "1a", 0, 0, 0], ["Sn", "1b", 0, 0, 0.5], ["Si", "2i", 0.3211, 0.6837, 0.7513], ["O", "2i", 0.0799, 0.9243, 0.2405], ["O", "2i", 0.1001, 0.6843, 0.8735], ["O", "2i", 0.2682, 0.3871, 0.5994], ["O", "2i", 0.3222, 0.8879, 0.6206], ["O", "2i", 0.386, 0.2418, 0.0783]], "relaxed_in": "r²SCAN", "starting_structure": "a calculated one from the Materials Project"}, "values": {"filled_shells": {"Ti 3d": {"electrons_per_atom": 1.9, "centre_eV": -2.93, "lower_mark_eV": -5.0, "upper_mark_eV": -1.0}, "Sn 5s": {"electrons_per_atom": 0.6, "centre_eV": -6.68, "lower_mark_eV": -9.2, "upper_mark_eV": -4.0}, "Sn 5p": {"electrons_per_atom": 0.9, "centre_eV": -4.11, "lower_mark_eV": -5.9, "upper_mark_eV": -2.0}, "Si 3p": {"electrons_per_atom": 0.9, "centre_eV": -3.89, "lower_mark_eV": -5.0, "upper_mark_eV": -2.0}, "O 2p": {"electrons_per_atom": 5.1, "centre_eV": -2.17, "lower_mark_eV": -5.0, "upper_mark_eV": -0.5}}, "shares_within_0.3_eV_of_the_valence_band_top_percent": {"O 2p": 95, "Ti 3d": 2, "Ca 3d": 1, "the rest": 2}, "shares_within_0.3_eV_of_the_conduction_band_bottom_percent": {"Ti 3d": 84, "O 2p": 11, "Si 3p": 1, "Ca 3d": 1, "the rest": 2}, "shares_of_the_highest_filled_state_percent": {"O 2p": 97, "Ca 3d": 1, "the rest": 2}, "shares_of_the_lowest_empty_state_percent": {"Ti 3d": 86, "O 2p": 7, "Si 3p": 2, "Ca 3d": 1, "the rest": 3}}, "ground_state": {"method": "r²SCAN", "program": "our DFT code", "energy_above_hull_meV_per_atom": 1, "magnetic_order": "none"}, "run_times": {"this_property": ["Our DFT code, r²SCAN single point with density of states, 2 runs (16 atoms, 100 k-points, 1,089-point k-mesh for the density of states): 34 to 48 s each on 16 vCPUs (AMD EPYC).", "Of these, the runs added for the analysis of the shells (methods run: r²SCAN) used 9.1 vCPU-minutes.", "Of these, the runs added for the analysis of the band edges (methods run: r²SCAN) used 13 vCPU-minutes.", "A calculation may also rest on runs that weren't added for it."]}}